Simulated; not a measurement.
{"formula": "Pd2Ag5Au4", "space_group": "P2/m", "property": "electric field gradients and quadrupole couplings", "method": {"name": "r²SCAN", "program": "our DFT code", "known_error": "These runs use's own PAW data, which differ from the ground state's."}, "notes": ["The gradients are for atoms at rest. Vzz is the tensor's principal value of largest size. A coupling is the size of eQVzz/h, for the isotope's tabulated quadrupole moment Q (Stone, IAEA, INDC(NDS)-0833, 2021). A site's number counts its element's sites in the structure's order.", "Spin–orbit coupling is left out, which can move the gradients at and beside Au. In our tests it moved some heavy elements' by next to nothing, and Bi's in Bi₂Se₃ by over half."], "caution": "Some of these results are doubtful; see the notes after them.", "structure": {"cell": {"a": 7.294, "b": 2.821, "c": 9.286, "beta": 94.58}, "sites": [["Pd", "2m", 0.4309, 0, 0.3624], ["Ag", "1a", 0, 0, 0], ["Ag", "2m", 0.0557, 0, 0.3079], ["Ag", "2m", 0.3155, 0, 0.8426], ["Au", "2n", 0.2309, 0.5, 0.5664], ["Au", "2n", 0.3179, 0.5, 0.1132]], "relaxed_in": "r²SCAN", "starting_structure": "a calculated one from the Alexandria database"}, "values": {"sites": {"Pd": {"Vzz_1e21_V_per_m2": -0.82, "asymmetry": 0.27, "isotope": "105Pd", "quadrupole_coupling_size_MHz": 13.1, "highest_NQR_line_MHz": 3.87}, "Ag1": {"Vzz_1e21_V_per_m2": -6.64, "asymmetry": 0.34}, "Ag2": {"Vzz_1e21_V_per_m2": -4.36, "asymmetry": 0.15}, "Ag3": {"Vzz_1e21_V_per_m2": -4.72, "asymmetry": 0.2}, "Au1": {"Vzz_1e21_V_per_m2": -7.43, "asymmetry": 0.98, "isotope": "197Au", "quadrupole_coupling_size_MHz": 98.2, "highest_NQR_line_MHz": 56.4}, "Au2": {"Vzz_1e21_V_per_m2": 14.4, "asymmetry": 0.53, "Vzz_axis": "at 84° to its shortest bond (to Pd)", "isotope": "197Au", "quadrupole_coupling_size_MHz": 191, "highest_NQR_line_MHz": 99.7}}}, "ground_state": {"method": "r²SCAN", "program": "our DFT code", "energy_above_hull_meV_per_atom": 61, "magnetic_order": "none"}, "notes_on_the_results": {"notes": ["By Löwdin's projections in our DFT code, Au1's d orbitals hold 9.78 electrons, and dxy + dx²−y² − (dxz + dyz)/2 − dz² is +0.03, with z along the axis of Vzz; Au2's d orbitals hold 9.78 electrons, and dxy + dx²−y² − (dxz + dyz)/2 − dz² is −0.04, with z along the axis of Vzz. These counts move charge from anions to cations, so they compare only between sites with like neighbours, and to about 0.03 electron. A positive imbalance makes Vzz more positive, but uneven p orbitals, which aren't counted, often outweigh it.", "The gradient at Pd is what is left of large parts that cancel. In our repeats of gradients over 0.3 × 10²¹ V/m² that passed our other checks, our DFT code's and VASP's sizes differed by over a quarter at 3 of 36 sites of Pd.", "The gradient at Au1 and Au2 is less sure than the known error says. Those of linear gold(I) were 11 to 38% too small, and those of square-planar gold(III) up to 1.9 mm/s off, most of all where the measured one is near zero.", "At Pd, Ag1, Ag2 and Ag3, a coarser mesh of k-points may change the gradient by up to a quarter, or by 0.04 × 10²¹ V/m² where it is small.", "Where the asymmetry is near 1, Vzz's sign and axis say little."]}, "run_times": {"this_property": ["Our DFT code, r²SCAN single point with electric field gradients (11 atoms, 990 k-points): 21 s on 16 vCPUs (Intel Xeon).", "Our DFT code, r²SCAN single point with electric field gradients on a coarser k-mesh as a check (11 atoms, 462 k-points): 1.9 min on 4 vCPUs (Intel Xeon).", "Our DFT code, r²SCAN single point (11 atoms, 462 k-points): 28 s on 16 vCPUs (Intel Xeon).", "Together these used 21 vCPU-minutes."]}}